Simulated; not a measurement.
{"formula": "Co3Pt", "space_group": "P6_3/mmc", "property": "dilute substitutional solute", "of": {"solute": "Al"}, "method": {"name": "r²SCAN supercell, relaxed in a fixed cell and corrected for its strain", "program": "dft", "known_error": "In pure non-magnetic metals, plain r²SCAN missed 22 measured heats of solution by 0.13 eV on average and up to 0.5, 32 changes of volume by 0.6 Å³ and up to 3.8, with transition metals' the worst, and 18 bindings with a vacancy by 0.07 eV and up to 0.2, and all three heats at saturation were 0.3 to 0.7 eV too high; no compound was checked; no magnet was checked in this functional."}, "notes": ["One atom of Al took the place of one of Co or Pt in a ferromagnetic supercell of 64 atoms that repeats every 9.7 Å, and the atoms were relaxed in the fixed cell. Each of two unlike sites was calculated.", "The values leave out spin–orbit coupling.", "The remaining notes are on the crystal's structure and ground state.", "r²SCAN can give a metal moments that are too large, or that the real one lacks, and can choose the wrong order."], "structure": {"cell": {"a": 5.194, "c": 4.108}, "sites": [["Co", "6h", 0.8433, 0.6866, 0.25], ["Pt", "2c", "1/3", "2/3", 0.25]], "relaxed_in": "r²SCAN", "starting_structure": "a calculated one from the Materials Project"}, "values": {"replaces": "Co", "heat_of_solution_from_its_element_eV": -1.1, "chemical_potential_of_the_replaced_atom_for_that_heat_from_its_element_eV": -0.1, "heat_of_solution_at_saturation_eV": 0.78, "change_of_volume_Å3_per_solute_atom": 2.8}, "ground_state": {"method": "r²SCAN", "program": "dft", "energy_above_hull_meV_per_atom": 0, "magnetic_order": "ferromagnetic"}, "notes_on_the_results": {"notes": ["Its heat of solution on Co is −1.10 eV, counted from fcc Al (space group Fm-3m), so dissolving it gives off heat. That is for the growth of the host that favours the solute most, with a chemical potential, counted from the element at 0 K, of −0.10 eV for Co, in equilibrium with solid CoPt from the Materials Project. The heat would be −0.38 eV on Pt, in the growth that favours each. So those differences needn't be site preferences. The Al prefers the site of Co to that of Pt by 1.01 eV where the host is grown poorest in Co, and the site of Co to that of Pt by 0.62 eV where it is poorest in Pt. At saturation the heat on Co is 0.78 eV, with chemical potentials, counted from the elements at 0 K, of −1.78 eV for Al and 0.00 eV for Co, in equilibrium with elemental Co and solid Pt₂Al from the Materials Project. The higher the heat at saturation, the less dissolves.", "With the Al on Co, relaxing moves the nearest atoms: 8 Co by 0.05 Å outwards on average; 4 Pt by 0.01 Å inwards on average. The Al ends 0.15 Å off the site, and as nearest neighbours has 4 Pt at 2.51 to 2.58 Å and 8 Co at 2.59 to 2.69 Å. By the cell's stress and the host's bulk modulus, each atom of Al would swell the crystal by 2.8 Å³, or 23% of a mean atom's volume. The Al has next to no moment. It changes the crystal's net moment by −2.44 μB.", "On Pt the Al would change the volume by −1.7 Å³, has a moment of 0.14 μB against the host's, and has 12 Co at 2.58 Å.", "No site between the atoms was calculated. Each cell was relaxed again after the Al had been pushed 0.3 Å off its place, so that no symmetry could hold it. That gained no more than 0.02 eV. A lower form may still have been missed. Zero-point motion and the entropy of vibrations are left out."]}, "run_times": {"this_property": ["Choice of a supercell: 2 s on 16 vCPUs (AMD EPYC).", "r²SCAN single point (8 atoms, 1,728 k-points, spin-polarised): 2.2 min on 4 vCPUs (Intel Xeon Platinum 8259CL).", "r²SCAN single point (8 atoms, 1,728 k-points, spin-polarised): 62 s on 4 vCPUs (Intel Xeon).", "r²SCAN single point, 3 runs (spin-polarised): from 27 s (8 atoms, 1,728 k-points) to 16 min (64 atoms, 6×6×6 k-mesh) on 16 vCPUs (Intel Xeon), summing to 32 min.", "r²SCAN relaxation in a fixed cell, 6 runs (64 atoms, 3×3×3 k-mesh, spin-polarised): from 1.8 min (4 steps) to 9.3 min (5 steps) on 16 vCPUs, summing to 31 min.", "Together these used 17 vCPU-hours.", "Its runs, timed or not, include those on the perfect crystal, but not any shared ones behind its elements' energies and its competing phases."]}}